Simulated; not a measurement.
{"formula": "Cd2GeAs4", "space_group": "Pnma", "property": "relaxed structure and formation energy", "method": {"name": "r²SCAN", "program": "dft", "known_error": "On compounds other than oxides and halides in our tests, it missed measured formation enthalpies by 0.06 eV per atom and volumes by 1.6% on average. Its competing phases and elements may have used any of our builds. Put on one zero, their energies agreed within 0.13 meV per atom in nine of ten, but about one magnetic run in fifty ended in another state."}, "notes": ["A learned potential took the relaxation's first steps, and DFT finished it. No distortion of lower symmetry was looked for, except any that an order of spins or orbitals brings, so the crystal may be unstable against one.", "The hull is built from a list of measured and predicted phases of these elements, in the same method. Most of those were relaxed by a learned potential and then loosely by DFT, which in a few left the potential's cell as it was.", "A label such as As1 counts that element's sites, in the structure's order.", "The formation energy is relative to hcp Cd, diamond Ge and black As (not its usual form).", "Our list of phases has no other structure of this formula, so none was compared."], "caution": "Some of these results are doubtful; see the notes after them.", "structure": {"cell": {"a": 7.292, "b": 7.466, "c": 12.738}, "sites": [["Cd", "8d", 0.0948, 0.021, 0.1298], ["Ge", "4c", 0.4184, 0.25, 0.9184], ["As", "4c", 0.0942, 0.25, 0.9622], ["As", "4c", 0.1103, 0.25, 0.4219], ["As", "8d", 0.0439, 0.5108, 0.6749]], "relaxed_in": "r²SCAN", "before_relaxation": {"source": "a measured one from the Crystallography Open Database", "space_group": "Pnma", "cell": {"a": 7.182, "b": 7.42, "c": 12.671}, "sites": [["Cd", "8d", 0.0921, 0.0254, 0.1299], ["Ge", "4c", 0.4207, 0.25, 0.9181], ["As", "4c", 0.0942, 0.25, 0.96], ["As", "4c", 0.1177, 0.25, 0.4233], ["As", "8d", 0.0442, 0.5137, 0.6745]]}}, "values": {"formation_energy_eV_per_atom": -0.148, "energy_above_hull_meV_per_atom": 2, "cohesive_energy_eV_per_atom": 2.65, "band_gap_eV": 0.39, "gap_is_direct": false, "least_direct_gap_eV": 0.62, "density_g_per_cm3": 5.72, "volume_Å3_per_atom": 24.77, "magnetic_order": "none", "dimensions_of_bonding": 3, "is_polar": false, "nearest_neighbours_Å": {"Ge–As": 2.43, "As–As": 2.44, "Cd–As": 2.69}, "neighbours": {"Cd": "4 As at 2.69 to 2.74 Å and 1 Cd at 3.42 Å [CdAs₄, with angles of 97 to 138°]", "Ge": "4 As (1 at 2.43, 2 at 2.46 and 1 at 2.47 Å) [GeAs₄ tetrahedron, angles 101 to 118°]", "As1": "1 Ge at 2.43 Å and 4 Cd (2 at 2.71 and 2 at 2.74 Å)", "As2": "2 As at 2.44 Å and 1 Ge at 2.47 Å", "As3": "1 As at 2.44 Å, 1 Ge at 2.46 Å and 2 Cd at 2.69 and 2.70 Å"}, "shortest_distances_of_other_pairs_Å": {"Cd–Ge": 3.97}, "lowest_mixture_of_other_formulas": [{"formula": "CdGeAs2", "space_group": "I-42d", "share_of_atoms": 0.571, "formation_energy_eV_per_atom": -0.151, "structure_is_from": "the Materials Project"}, {"formula": "CdAs2", "space_group": "I4_122", "share_of_atoms": 0.429, "formation_energy_eV_per_atom": -0.149, "structure_is_from": "the Materials Project"}], "energy_above_that_mixture_meV_per_atom": 2}, "measured": ["Measured at an unlisted temperature: a = 7.182 Å, b = 7.420 Å and c = 12.671 Å (Mikkelsen and Hong, Materials Research Bulletin 9, 1209, 1974; COD 1541232). The relaxed volume is 2.7% larger. In the measured cell, the relaxed fractional coordinates put every atom within 0.06 Å of its measured place.", "Measured: volume 24.12 Å³/atom (diffraction)."], "notes_on_the_results": {"notes": ["With a gap as narrow as this crystal's, r²SCAN can put the wrong valley lowest, as it does in Ge.", "Through its 4 As, Cd shares an edge with 1 Cd, and corners with 6 Cd (Cd–As–Cd 77 to 143°) and 4 Ge. Through its 4 As, Ge shares corners with 8 Cd.", "The relaxed crystal is itself among the listed phases, one from the Materials Project, and the Materials Project or the COD lists a sample in its space group.", "No moments survive from a start with parallel spins.", "The band gap is indirect, from Γ to a point near k = (0, 0, 0.36). At their nearest, the two edges' k-points lie 0.18 Å⁻¹ apart. The least direct gap lies at a point near k = (0, 0, 0.33). Here k is in the reciprocal axes of the conventional cell.", "In r²SCAN, a gap as narrow as this crystal's is often half the real one, or less."]}, "run_times": {"relaxation_and_ground_state": ["The learned potential PET-MAD, first guess at the structure, which DFT may not use (28 atoms): 13 s on 4 vCPUs (Intel Xeon).", "r²SCAN single point (28 atoms, 18 k-points, spin-polarised): 30 s on 4 vCPUs (AMD EPYC).", "r²SCAN single point, 2 runs (28 atoms): 18 s (75 k-points) and 23 s (64 k-points) on 16 vCPUs (AMD EPYC).", "r²SCAN relaxation (28 atoms, 36 k-points, 8 steps): 25 s on 16 vCPUs (AMD EPYC).", "r²SCAN single point with band energies, 3 runs (28 atoms, 36 k-points): from 17 s (bands at 7 k-points) to 33 s (bands at 67 k-points) on 16 vCPUs (AMD EPYC), summing to 74 s.", "Together these used 40 vCPU-minutes."]}}